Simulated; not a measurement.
{"subject": "Segregation of Hf to the coincidence interface of Mo(110) with O-terminated α-quartz SiO2(0001)", "series": ["Guests at the coincidence interface of Mo(110) with O-terminated α-quartz SiO2(0001), in which the guest changes", "Hf at the interfaces of Mo (bcc), in which the other material or the faces that meet changes"], "method": "Plane-wave PAW r²SCAN, at a cutoff of 540 eV, with no spin–orbit coupling, zero-point energy or entropy. The periodic cell has 203 sites and one guest for every 1.19 nm² of the interface, 9.5 Å from its images. Its size is fixed, and its second interface, whose atoms are held, is 12.6 Å away across the Mo. The learned potential PET-MAD proposed forms at the interface from 48 starts. r²SCAN relaxed 9 of those forms, mostly the likeliest to be lowest. The perfect crystal, in a cell of 128 sites, was searched likewise. The starts had the guest both on sites and in holes, and an atom that it replaces goes to the perfect crystal. A guest beside a vacancy wasn't tried, and a large one may lie lower there. Nor was it tried on the sites of the SiO2 or inside that, where it may lie lower. Relaxations ran to 0.015 eV/Å, looser than the program's default, on 3 k-points with a Gaussian smearing of 0.25 eV. Each energy is a single point on 20 k-points, at a smearing of 0.15 eV, with a search for lower electronic states, extrapolated to no smearing. In those the program solves a few k-points and interpolates to the rest, which isn't its default, and the search's trials take a coarser mesh. The other cells' meshes are about as dense. The other methods are such single points on r²SCAN's lowest structures, scaled to their own volume of Mo: PBEsol (510 eV, lengths × 0.9932) and RPBE (510 eV, lengths × 1.008). Neighbours are an element's atoms up to 1.25 times as far as its nearest. A segregation energy is a form's energy less that of the guest's lowest form in the perfect crystal, so a negative one means that the interface binds it. Whether the guest would dissolve or precipitate isn't tested.", "known_errors": "In our tests on 6 cases at interfaces, twice the area moved the lowest segregation energy by 0.04 eV on average (8% of the mean size, and at most 0.11 eV), and the change in the work of separation by 0.07 eV on average (8% of the mean size, and at most 0.18 eV). Harder searches on other potentials found a form over 0.05 eV lower, in the bulk or at the interface, in none of 20 random cases, and on the faces in 4 of 20. None of those tests had a compound wire or SiO2. ", "lab_check": "Too few measurements could be compared to pass or fail our segregation energies at interfaces. Against the only one, a loosely measured enthalpy at Al's interface with Al₂O₃, r²SCAN bound the guest too weakly, by 57% of the measured size.", "clean_interface": {"method": "r²SCAN", "surface_cells_of_wire_and_partner": [17, 6], "angle_between_their_shortest_lattice_vectors_deg": 4.7, "wire_strain_percent": 0, "partner_principal_strains_percent": [-0.9, -4.3], "wire_thickness_A": 12.6, "partner_thickness_A": 11.2, "wire_atoms_in_a_full_layer": 17, "wire_atoms_added_at_the_interface": -1, "wires_outer_layers": [{"atoms": 16, "spacing_from_the_partners_first_layer_A": 1.59}], "pairs_across_the_interface": {"Mo-O": {"shortest_A": 2.06, "within_2.64_A": {"pairs_per_nm2": 23.5, "mean_A": 2.2}}, "Mo-Si": {"shortest_A": 2.78, "within_3.18_A": {"pairs_per_nm2": 8.4, "mean_A": 3.01}}}, "parted_face": "The faces keep the interface's own arrangement or number of atoms, so they aren't both perfect.", "work_of_adhesion_against_a_perfect_face_J_m2": 6.02, "work_of_parting_one_layer_within_the_wire_J_m2": 5.9, "bonds_that_the_partners_bare_face_formed_A": {"O-O": [1.44, 1.45, 1.61, 1.62]}, "partner": "Every layer of it has distorted, by 0.21 to 0.85 Å.", "found_by": "learned potentials' searches over translations and the number of the wire's atoms, with the lowest forms relaxed in r²SCAN. The orientation and termination were chosen, and the interface was kept sharp."}, "in_the_perfect_crystal": [{"form": "in place of Mo", "r²SCAN": {"site_without_the_guest": {"neighbours": "14 Mo at a mean 2.91 Å", "Voronoi_volume_A3": 15.6}, "guest_to_neighbours_A": {"Mo": [2.78, 2.78, 2.78, 2.78, 2.78, 2.78, 2.78, 2.78, 3.16, 3.16, 3.16, 3.16, 3.16, 3.16]}, "guest_Voronoi_volume_A3": 16.3, "largest_move_of_the_host_A": 0.05, "guest_Bader_charge_e": 1.18}}], "at_the_interface": [{"form": "in place of Mo, 0.7 Å from the plane", "such_places_per_nm2": 0.84, "r²SCAN": {"site_without_the_guest": {"neighbours": "3 O at a mean 2.34 Å, 7 Mo at a mean 2.79 Å and 1 Si at a mean 2.95 Å", "Voronoi_volume_A3": 14.3}, "guest_to_neighbours_A": {"O": [2.16, 2.24, 2.27], "Mo": [2.78, 2.79, 2.86, 2.91, 2.97, 3.03, 3.25, 3.33, 3.36], "Si": [2.86]}, "guest_Voronoi_volume_A3": 15.1, "largest_move_of_the_host_A": 0.19, "guest_Bader_charge_e": 1.7, "segregation_energy_eV": -1.64}}, {"form": "in place of Mo, 0.6 Å from the plane", "such_places_per_nm2": 0.84, "r²SCAN": {"site_without_the_guest": {"neighbours": "2 O at a mean 2.26 Å and 6 Mo at a mean 2.76 Å", "Voronoi_volume_A3": 15.3}, "guest_to_neighbours_A": {"O": [2.13, 2.16], "Mo": [2.81, 2.83, 2.86, 2.89, 2.98, 2.99, 3.27, 3.3, 3.32, 3.34]}, "guest_Voronoi_volume_A3": 16.3, "largest_move_of_the_host_A": 0.24, "guest_Bader_charge_e": 1.61, "segregation_energy_eV": -1.53}}, {"form": "in place of Mo, 0.6 Å from the plane", "such_places_per_nm2": 0.84, "r²SCAN": {"site_without_the_guest": {"neighbours": "2 O at a mean 2.24 Å and 6 Mo at a mean 2.77 Å", "Voronoi_volume_A3": 15.3}, "guest_to_neighbours_A": {"O": [2.13, 2.16], "Mo": [2.82, 2.83, 2.89, 2.92, 2.93, 2.97, 3.24, 3.3, 3.3, 3.31]}, "guest_Voronoi_volume_A3": 16.3, "largest_move_of_the_host_A": 0.59, "guest_Bader_charge_e": 1.62, "segregation_energy_eV": -1.52}}, {"form": "in place of Mo, 0.7 Å from the plane (the tightest site)", "such_places_per_nm2": 0.84, "r²SCAN": {"site_without_the_guest": {"neighbours": "3 O at a mean 2.34 Å, 7 Mo at a mean 2.78 Å and 1 Si at a mean 2.90 Å", "Voronoi_volume_A3": 14.2}, "guest_to_neighbours_A": {"O": [2.18, 2.23, 2.28], "Mo": [2.77, 2.8, 2.84, 2.88, 2.98, 3.01, 3.28, 3.28, 3.35], "Si": [2.81]}, "guest_Voronoi_volume_A3": 15.0, "largest_move_of_the_host_A": 0.19, "guest_Bader_charge_e": 1.67, "segregation_energy_eV": -1.51}}, {"form": "in place of Mo, 0.7 Å from the plane", "such_places_per_nm2": 0.84, "r²SCAN": {"site_without_the_guest": {"neighbours": "2 O at a mean 2.13 Å and 6 Mo at a mean 2.77 Å", "Voronoi_volume_A3": 15.2}, "guest_to_neighbours_A": {"O": [2.03, 2.13], "Mo": [2.8, 2.84, 2.89, 2.9, 2.91, 3.17, 3.2, 3.21, 3.27]}, "guest_Voronoi_volume_A3": 16.9, "largest_move_of_the_host_A": 0.17, "guest_Bader_charge_e": 1.69, "segregation_energy_eV": -1.48}}, {"form": "in place of Mo, 0.7 Å from the plane", "such_places_per_nm2": 0.84, "r²SCAN": {"site_without_the_guest": {"neighbours": "2 O at a mean 2.12 Å and 6 Mo at a mean 2.77 Å", "Voronoi_volume_A3": 15.2}, "guest_to_neighbours_A": {"O": [2.03, 2.11]}, "guest_Voronoi_volume_A3": 17.0, "largest_move_of_the_host_A": 0.23, "guest_Bader_charge_e": 1.7, "segregation_energy_eV": -1.47}}, {"form": "in place of Mo, 2.9 Å from the plane (the roomiest site)", "such_places_per_nm2": 0.84, "r²SCAN": {"site_without_the_guest": {"neighbours": "13 Mo at a mean 2.93 Å", "Voronoi_volume_A3": 17.5}, "guest_to_neighbours_A": {"Mo": [2.74, 2.77, 2.77, 2.79, 2.81, 2.85, 2.95, 3.04, 3.08, 3.18, 3.24, 3.27, 3.28]}, "guest_Voronoi_volume_A3": 18.8, "largest_move_of_the_host_A": 0.15, "guest_Bader_charge_e": 1.25, "segregation_energy_eV": -0.17}}], "lowest_form": {"segregation_energy_eV": {"r²SCAN": -1.64, "PBEsol": -1.54, "RPBE": -1.49}, "agreement": "The methods agree on the sign. In r²SCAN, PBEsol and RPBE the interface binds the guest. They span 0.15 eV, or 9% of the largest."}, "cohesion": {"method": "The cell is parted between its two materials by 13 Å of vacuum, with a dipole correction, and relaxed. The change in the work of separation is the guest's energy on the faces less that in its lowest form at the interface (Rice and Wang's measure), so a positive one strengthens it and a negative one embrittles it. This is ideal brittle parting, with no plasticity, and it matters only as far as the guest gathers there. r²SCAN relaxed 3 of the potential's forms on the faces. Some places that would also draw an added Mo atom out of the perfect crystal aren't counted for an added guest. The two materials stay joined at the cell's second interface.", "lab_check": "This sort missed its lab check, of the sign of a guest's effect on adhesion. With the guest in the lowest form that counted on either face, r²SCAN (in some cases r²SCAN+rVV10) had the right sign in 12 of 13 cases where it lowers a measured adhesion, and in 6 of 11 where it raises one (3 of 11 before we found values on oxides' faces unsound, and stopped counting them). With the guest kept on the wire's face those were 9 of 13 and 9 of 11. Most of the measurements are loose, and a bare face can be far more reactive than a real one.", "doubts": ["The bare oxygen-rich face is far more reactive than a real one, and the lowest way of pairing its oxygens wasn't searched for.", "Some of these results are doubtful; see the notes after them."], "with_the_guest_on_the_face_of_the_wire": {"form": "in place of Mo, 0.2 Å beyond the outermost plane of the face of Mo", "r²SCAN": {"site_without_the_guest": {"neighbours": "8 Mo at a mean 2.83 Å"}, "guest_to_neighbours_A": {"Mo": [2.82, 2.83, 2.85, 2.87, 2.88, 3.15, 3.2, 3.2, 3.26]}, "largest_move_of_the_host_A": 0.12, "guest_Bader_charge_e": 1.02, "change_in_work_function_eV": -0.03, "segregation_energy_eV": -0.79}, "change_in_work_of_separation_eV_per_guest": {"r²SCAN": 0.86, "PBEsol": 0.7, "RPBE": 0.73}, "at_this_coverage": {"r²SCAN": {"J_m2": 0.12, "percent_of_the_clean_work": 1.9}}, "agreement": "The methods agree on the sign. In r²SCAN, PBEsol and RPBE it raises the work of this parting, which may not be the easiest. They span 0.16 eV, or 19% of the largest."}, "with_the_guest_on_the_face_of_the_other_material": "No value is given. That parting may be the easier one.", "notes_on_the_results": {"doubts": ["In r²SCAN, PBEsol and RPBE, on the faces, the cell without the guest is magnetic, and the guest can change its moments.", "The clean Mo parts more easily within itself, so this isn't where the joint would break, and its own atoms may also gain by staying on the other face.", "So its faces are metastable, and the value of a guest that disturbs them is unsure by up to about 4.3 eV."]}}, "structure": {"about": "The lowest form at the interface, relaxed in r²SCAN, in Å, from the guest outwards. The interface is normal to z.", "cell": [[-5.457, 7.718, 0.0], [-11.824, -5.145, 0.0], [0.071, -0.825, 23.797]], "atoms": "Hf 0.00 0.00 0.00; O -1.68 -0.16 1.35; O 0.66 -1.44 1.58; O 1.79 0.76 1.17; Mo 1.21 -2.50 -0.18; Mo -0.86 2.60 -0.50; Mo -2.83 0.11 -0.40; Si 1.53 -0.33 2.39; Mo -0.83 -1.26 -2.49; Mo 2.93 0.00 -0.47; Mo 1.00 1.34 -2.53; Mo 1.87 2.65 -0.22; Mo -1.71 1.32 -2.54; Mo 1.87 -1.21 -2.52; O -2.01 2.62 1.33; O 0.62 0.38 3.51; Si -2.86 -0.80 2.27; O 0.01 2.91 3.09; O -4.02 -0.97 1.09; O 0.53 -4.13 1.09; O 2.86 -0.90 3.09; O -2.37 -2.18 2.89; Mo -3.51 2.59 -0.28; Mo 3.65 -2.44 -0.38; Si -1.20 3.65 2.30; Mo -3.56 -1.25 -2.48; Mo 0.11 -3.80 -2.50; Si 0.24 1.78 4.23; Mo 0.12 3.89 -2.53; Mo 3.72 1.35 -2.55; O 3.50 2.92 1.22; Mo 0.09 0.04 -4.74; O -3.40 0.00 3.56; Mo 1.00 5.03 -0.22; Mo -0.77 -5.11 -0.41; Mo -2.63 -3.81 -2.42; Si -0.45 -4.71 2.32; Mo -4.47 1.34 -2.55; Mo -4.65 -2.61 -0.23; Mo -2.65 3.89 -2.52; Mo 4.73 2.47 -0.42; Si -1.77 -2.79 4.25; O -1.10 1.55 5.06; Mo -5.41 0.06 -0.30; Mo 2.80 3.91 -2.50; Mo -2.64 0.04 -4.76; O -0.77 -3.92 3.70; Mo 4.66 -1.28 -2.56; Mo 1.01 -2.53 -4.75; O -1.75 -5.00 1.40; Mo -0.82 2.61 -4.76; Mo 5.50 0.01 -0.49; O -0.93 -1.74 5.16; Mo 2.83 0.03 -4.78; Si 2.99 -2.09 4.19; Mo -1.72 -2.52 -4.73; O 1.63 -2.19 5.03; O -4.09 -3.78 1.39; Mo 1.91 2.61 -4.76; O 4.84 -2.90 1.32; O 3.23 -3.48 3.40; O 1.41 2.21 5.25; O -5.05 1.76 2.86; Mo -3.36 -5.05 -0.26; Si -4.46 1.05 4.17; O 3.85 1.73 4.55; Si 4.25 3.98 2.20; Si 0.41 -1.90 6.04; Mo -3.55 2.61 -4.75; Mo 3.68 5.33 -0.48; O 3.22 4.60 3.26; Mo 3.73 -2.54 -4.78; O 5.80 0.65 3.19; O -3.66 1.98 5.23; O 6.57 -0.86 1.08; Si -2.29 1.84 6.09; Si 2.89 1.92 5.83; O -2.96 -3.33 5.20; Mo -6.27 -1.22 -2.51; O 4.19 -1.80 5.20; O 0.65 -0.54 6.90; Si 5.35 1.96 4.01; Mo -4.45 -2.53 -4.74; Mo -0.82 -5.08 -4.75; O -6.92 -0.04 1.25; Mo 1.01 5.17 -4.76; Mo 6.51 1.30 -2.54; Mo -0.81 -1.26 -6.95; Mo 4.64 2.62 -4.76; Mo -5.35 0.04 -4.74; Mo 0.99 1.33 -7.00; Mo -1.72 1.33 -6.98; Mo 5.55 0.05 -4.77; O -6.40 -1.92 3.01; Mo 1.90 -1.23 -6.98; O 2.97 0.57 6.72; Si 7.03 0.18 2.26; O -3.73 -5.69 3.23; O -5.69 0.37 4.97; O -2.35 0.64 7.17; Si 2.69 5.84 4.13; Mo -7.18 1.33 -2.55; O 0.32 -3.11 7.09; Mo -3.53 -5.10 -4.74; O -3.98 -1.29 6.64; O -2.02 3.23 6.89; Mo 7.36 -1.24 -2.53; Mo -3.53 -1.24 -6.96; Si -4.18 -2.80 6.12; Mo 0.10 -3.82 -6.96; Mo 3.73 5.19 -4.76; Si 1.96 -0.15 7.76; Mo 0.11 3.89 -7.00; Mo 3.73 1.33 -6.99; O 3.31 3.18 6.74; O -5.54 -2.86 5.27; O 0.25 4.51 6.89; Si 5.65 -1.99 5.83; Mo -2.63 -3.82 -6.97; Mo -4.45 1.33 -6.98; Mo -2.62 3.90 -6.99; O 6.68 -2.30 4.63; Si -3.17 -0.57 7.84; Mo 2.82 3.90 -7.00; Mo 4.66 -1.26 -6.99; O -0.79 -5.37 6.60; Si -0.78 3.68 7.82; O -0.14 2.37 8.48; O 6.05 -0.60 6.53; O 2.53 -1.50 8.43; Si -0.21 -4.45 7.78; O -2.24 -1.67 8.52; Si -6.74 0.92 6.07; Mo 0.07 0.06 -9.20; O 1.75 0.84 8.99; O -4.36 -3.73 7.42; Mo -6.28 -1.25 -6.97; Mo -2.59 0.03 -9.21; Mo 6.46 1.33 -6.97; Mo 1.01 -2.55 -9.21; Mo 2.84 0.01 -9.19; Mo -1.73 -2.53 -9.18; Mo -0.85 2.63 -9.30; Si 4.07 3.92 7.95; O -1.40 -4.13 8.82; Mo 1.94 2.61 -9.28; O -8.20 1.03 5.39; O -4.13 0.05 8.99; Si 0.64 1.73 9.74; O -4.45 2.59 8.60; O -6.85 -0.04 7.35; Mo -7.17 1.32 -6.96; Si -1.80 -2.78 9.61; Mo -3.51 2.60 -9.24; Mo 3.71 -2.50 -9.19; Mo 7.37 -1.24 -6.98; Si 6.65 0.10 7.85; O 5.44 0.42 8.87; Si 3.21 -2.18 9.73; O 2.99 4.46 9.03; O 5.09 2.96 8.72; O 4.33 -3.12 9.08; Mo -4.43 -2.54 -9.21; Mo -5.34 0.05 -9.17; Mo 1.02 5.17 -9.23; Mo 4.62 2.63 -9.23; O -0.55 -2.17 10.42; Si -4.14 1.49 9.74; Mo 5.53 0.05 -9.23; O -0.19 0.74 10.74; Mo -3.52 -5.10 -9.15; O -2.75 1.76 10.56; Si 5.09 1.73 9.75; O 1.28 2.82 10.78; Mo 3.72 5.20 -9.23; O 3.72 1.67 10.61; O 2.27 -3.10 10.70; Mo 0.98 1.16 -11.33; Mo -6.30 2.63 -9.23; O 3.90 -1.10 10.75; Mo 1.81 -1.27 -11.28; Mo -0.76 -1.31 -11.42; O -2.94 -3.20 10.70; O 7.74 -0.85 8.55; Mo -1.77 1.43 -11.57; Mo -0.02 -3.87 -11.29; Mo -3.49 -1.23 -11.35; Mo 0.01 4.06 -11.33; Mo 3.56 1.24 -11.54; Mo -4.43 1.25 -11.26; O -5.30 1.49 10.91; Mo -2.70 -3.80 -11.51; Mo 4.81 -1.22 -11.44; Mo 2.81 3.74 -11.57; Mo -2.57 3.94 -11.60; O 6.55 -2.12 10.62; Si 7.89 -1.92 9.73; O -5.59 -3.23 10.90; Mo -6.28 -1.16 -11.28; O -2.87 -6.49 10.88; Mo 6.49 1.41 -11.26; Mo -7.15 1.24 -11.40; Mo 7.42 -1.13 -11.34"}, "run_times": ["relaxations with the learned potential PET-MAD, which propose the guest's sites, 3 runs (128 to 203 atoms): 219 to 1,136 s each on 16 vCPUs (AMD EPYC, Intel Xeon).", "r²SCAN relaxation, 4 runs (128 to 129 atoms): 162 to 2,750 s each on 8 vCPUs (AMD EPYC, AMD EPYC 9755, Intel Xeon).", "r²SCAN single point, with a search for lower electronic states, in the DFT code, 2 runs (128 to 203 atoms): 38 to 187 s each on one H200.", "r²SCAN single point, with a search for lower electronic states, in the DFT code (128 atoms): 480 s on 16 vCPUs (AMD EPYC).", "PBEsol stresses of the perfect crystal, for its lattice, in the DFT code (1 atoms): 5 s on 16 vCPUs (AMD EPYC).", "PBEsol single point, with a search for lower electronic states, in the DFT code (128 atoms): 467 s on 16 vCPUs (Intel Xeon).", "PBEsol single point, with a search for lower electronic states, in the DFT code (128 atoms): 36 s on one H200.", "RPBE stresses of the perfect crystal, for its lattice, in the DFT code (1 atoms): 4 s on 16 vCPUs (AMD EPYC).", "RPBE single point, with a search for lower electronic states, in the DFT code (128 atoms): 224 s on 16 vCPUs (AMD EPYC).", "RPBE single point, with a search for lower electronic states, in the DFT code, 3 runs (128 to 203 atoms): 29 to 124 s each on one H200.", "r²SCAN relaxation, 2 runs (203 atoms): 14 to 48 s each on one H200.", "r²SCAN relaxation, 9 runs (203 to 204 atoms): 420 to 833 s each on 16 vCPUs (AMD EPYC 9755, Intel Xeon, Intel Xeon 6975P-C).", "r²SCAN single point, with a search for lower electronic states, in the DFT code, 11 runs (203 atoms): 56 to 236 s each on one H100.", "r²SCAN relaxation, 8 runs (203 atoms): 19 to 66 s each on one H100.", "PBEsol single point, with a search for lower electronic states, in the DFT code, 5 runs (203 atoms): 31 to 116 s each on one H100.", "RPBE single point, with a search for lower electronic states, in the DFT code, 3 runs (203 atoms): 37 to 164 s each on one H100.", "r²SCAN relaxation, in which at least one calculation stopped for want of memory, 3 runs: 531 to 893 s each on 16 vCPUs (AMD EPYC, AMD EPYC 9755)."]}